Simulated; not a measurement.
{"series": "Films of LiPt7 (space group Fm-3m) with diffuse faces", "what_changes": "the face and the current's direction", "about": "These values are gathered from the members' own records, and the series may have further members that aren't given here. A pair of members is compared in the methods that have both. The methods disagree on it if two put it in opposite orders, each by more than any stated margin, and it's otherwise too close to tell if one is within that margin. Signs are counted likewise. A percentage is null where the mean size is within the margin. Agreement between methods doesn't show that they're right.", "quantities": [{"quantity": "the resistivity at 10 nm and 295 K, in µΩ cm", "methods_and_checks": ["Plane-wave PAW DFT, on perfect crystals, each at its functional's own 0 K lattice. Each film or square line is a flawless single crystal at 295 K, with the bulk's bands, and with walls that are assumed to scatter every electron diffusely. Grain boundaries, liners, surface states and confinement are left out, so the narrowest widths only show that model's limit. It's solved in the relaxation-time approximation, in which each state takes the transport time of the nearest patch of the Fermi surface in the bulk's full Boltzmann solution for scattering by phonons. A mean is over 192 evenly spread orientations, as for long grains in series. This model passed its lab check on elemental metals' films. With diffuse faces the main method differed from 16 measured rises in resistivity of thin single-crystal films, of 6 elemental metals and nearly all from one laboratory, by 39% on average (12 too low), where our limit for passing is 50%, and gave about half of the one magnet's. It differed from 12 less certain values by a factor of 1.5 on average. An earlier study of this model missed a stricter limit on more films. Lines are unchecked. No compound has a firm check. The indices count a conventional cell whose a, b and c are 7.80, 7.80 and 7.80 Å."], "members": [{"member": "(001), with the current along [110]", "r²SCAN": 14.0, "PBEsol": 12.0, "RPBE": 14.6, "r²SCAN with spin–orbit coupling": 18.1}, {"member": "(001), with the current at right angles to [110]", "r²SCAN": 14.0, "PBEsol": 12.0, "RPBE": 14.6, "r²SCAN with spin–orbit coupling": 18.1}, {"member": "(110), with the current along [1-10]", "r²SCAN": 13.2, "PBEsol": 11.3, "RPBE": 13.8, "r²SCAN with spin–orbit coupling": 17.6}, {"member": "(110), with the current at right angles to [1-10]", "r²SCAN": 14.8, "PBEsol": 12.8, "RPBE": 15.4, "r²SCAN with spin–orbit coupling": 18.9}, {"member": "(111), with the current along [10-1]", "r²SCAN": 13.0, "PBEsol": 11.1, "RPBE": 13.6, "r²SCAN with spin–orbit coupling": 17.3}, {"member": "(111), with the current at right angles to [10-1]", "r²SCAN": 13.0, "PBEsol": 11.1, "RPBE": 13.6, "r²SCAN with spin–orbit coupling": 17.3}], "agreement": {"margin": 0.1, "all methods": {"on_each_member's_sign": {"agree": 6, "disagree": 0}, "on_each_pair's_order": {"agree": 13, "disagree": 0, "too_close_to_tell": 2}}, "PBEsol against r²SCAN": {"on_each_member's_sign": {"agree": 6, "disagree": 0}, "on_each_pair's_order": {"agree": 13, "disagree": 0, "too_close_to_tell": 2}, "mean_difference": -1.95, "mean_absolute_difference_as_percent_of_the_mean_size": 14.3, "mean_absolute_difference_in_changes_between_members_as_percent_of_their_mean_size": 7.0}, "RPBE against r²SCAN": {"on_each_member's_sign": {"agree": 6, "disagree": 0}, "on_each_pair's_order": {"agree": 13, "disagree": 0, "too_close_to_tell": 2}, "mean_difference": 0.6, "mean_absolute_difference_as_percent_of_the_mean_size": 4.4, "mean_absolute_difference_in_changes_between_members_as_percent_of_their_mean_size": 0.0}, "r²SCAN with spin–orbit coupling against r²SCAN": {"on_each_member's_sign": {"agree": 6, "disagree": 0}, "on_each_pair's_order": {"agree": 13, "disagree": 0, "too_close_to_tell": 2}, "mean_difference": 4.22, "mean_absolute_difference_as_percent_of_the_mean_size": 30.9, "mean_absolute_difference_in_changes_between_members_as_percent_of_their_mean_size": 18.0}}}]}